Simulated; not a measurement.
{"formula": "FrK2Ag3P2", "space_group": "R-3m", "property": "spin–orbit splittings at the band edges", "method": {"name": "r²SCAN with spin–orbit coupling", "program": "dft", "known_error": "In our tests on 11 semiconductors with no atom heavier than tellurium, r²SCAN's split-off energies were typically 5% under the measured ones (in Carrier and Wei, arXiv:cond-mat/0403409), while its gaps are usually too narrow, and its spin splittings have had only one test against measurement (Sakano et al., arXiv:1205.3005)."}, "notes": ["The bands, and so the gap, were made self-consistent with spin–orbit coupling, with no atom moved.", "The crystal has an inversion, which with time reversal keeps every level twofold, so no band's spins are split.", "Coordinates of k are in the reciprocal axes of the conventional cell.", "The remaining notes are on the crystal's structure and ground state.", "Nearly all the compounds of Fr from which the hull is built are copies of like elements' compounds, so a missing competing phase is likelier than usual.", "The gap in r²SCAN+rVV10 is typically 20 to 30% too narrow, by our tests."], "values": {"r²SCAN_gap_without_the_coupling_eV": 1.25, "r²SCAN_gap_with_the_coupling_eV": 1.2, "valence_top_at": "zone-boundary point k = (0, 0, 1.5)", "conduction_bottom_at": "zone-boundary point k = (0, 0, 1.5)", "valence_spin_splitting_meV": 0, "valence_spin_splitting_coefficient_α_eV_Å": 0, "conduction_spin_splitting_meV": 0, "conduction_spin_splitting_coefficient_α_eV_Å": 0}, "structure": {"cell": {"a": 5.983, "c": 21.162}, "sites": [["Fr", "3a", 0, 0, 0], ["K", "6c", 0, 0, 0.4076], ["Ag", "9d", 0.5, 0, 0.5], ["P", "6c", 0, 0, 0.2489]], "relaxed_in": "r²SCAN+rVV10", "starting_structure": "a guess, made by putting other elements into another crystal's structure, with its cell estimated from like compounds, by learned potentials and a fit to DFT's volumes"}, "ground_state": {"method": "r²SCAN+rVV10", "program": "dft", "energy_above_hull_meV_per_atom": 0, "magnetic_order": "none"}, "notes_on_the_results": {"notes": ["Without the coupling, neither edge is a threefold level that lies clear of the other bands, so no split-off energy is given."]}, "run_times": {"this_property": ["r²SCAN single point, 2 runs (8 atoms): 7 s (50 k-points) and 20 s (196 k-points) on 4 vCPUs.", "r²SCAN single point with band energies, 2 runs (8 atoms, 50 k-points): 9 s (bands at 12 k-points) and 17 s (bands at 48 k-points) on 4 vCPUs (Intel Xeon).", "r²SCAN+SOC single point with band energies (8 atoms, 50 k-points, with a search for the band edges over many further k-points): 50 s on 16 vCPUs (AMD EPYC).", "Together these used 17 vCPU-minutes."]}}